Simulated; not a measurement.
{"material": "amorphous SiO₂/largely crystalline HfO₂ with an oxide layer of 75% Mo and 25% Sc", "family": "dipole layers between amorphous silica and largely crystalline hafnia", "design": {"dopant": "Sc", "codopant": "Mo", "share": 75}, "added_cations_1e14_per_cm2": {"Mo": 5.44, "Sc": 1.81}, "method": "Learned potentials made this structure. NEP89 quenched the two films, and PET-MAD relaxed them, and then, with every mass set to 25 u, melted the middle of the stack at 5000 K, held it at 3200 K for 4.5 ps, cooled it to 1400 K in 9 ps and then to 100 K, and relaxed it. r²SCAN at 500 eV (PAW, Γ point, dipole correction) then relaxed it for up to 12 steps, towards 0.12 eV/Å. Atoms tagged 0 stayed where the potentials put them, and those tagged 2 moved as one body. The undoped stacks' and crystalline oxides' values were calculated beforehand in the DFT code, with the same PAW files. A threshold shift is the vacuum step of a blank, which is the same stack with a layer of HfO₂, less this stack's.", "check_against_measurements": "This method missed its check: for six elements, differences between mean shifts were 0.32 V off, where 0.25 was allowed and predicting no change gives 0.44. That supports a large change's direction, and not its size. The other quantities are unchecked. No measured shift was compared for Mo. Measured with Sc alone, in other stacks: −0.05 V for a whole film of its oxide, with fixed charge taken out (Adachi et al., ECS Transactions 11(4), 157, 2007).", "limits": "There is no silicon channel, gate metal or fixed charge, and the layer was put at the interface by hand. The potentials have no explicit long-range electrostatics. PET-MAD's energies favour large dipoles more than r²SCAN's do, so it probably exaggerates differences between layers. The slab's free faces can set its gap. The melt's height is fixed by an assumed volume for each oxide, which the added thickness mostly repeats.", "note": "This is one small glass. Its step scatters from glass to glass by 0.6 to 1.2 V, depending on the layer, so only the mean of many is a prediction. A state's shares are as the DFT code divides it among the atoms, and another division would give other shares.", "zero_of_the_shifts": "The blank only adds HfO₂ to HfO₂, which should shift nothing, yet its vacuum step lies 0.26 ± 0.05 V from that of the stack with no layer, for an unknown cause. So the zero of these shifts is unsure by about that much, and those from the blank were mostly more negative than the measured ones. This layer's mean shift is negative from the blank and positive from the stack with no layer, so the calculation doesn't show which way it moves a threshold.", "threshold_shift_of_all_cells_V": {"mean": -0.142, "standard_error": 0.07, "cells": 127, "mean_from_the_stack_with_no_layer": 0.121}, "r2SCAN": {"vacuum_step_hafnia_less_silica_eV": 0.751, "slab_gap_eV": 1.575, "highest_filled_state_shares": {"O": 0.94, "Si": 0.0, "Hf": 0.06, "Sc": 0.0, "Mo": 0.0}, "lowest_empty_state_shares": {"O": 0.39, "Si": 0.01, "Hf": 0.02, "Sc": 0.0, "Mo": 0.58}, "threshold_shift_V": -1.298, "largest_force_left_eV_per_angstrom": 0.066, "dopants": {"Mo": {"effective_coordination_number": 3.99, "oxygen_bond_angstrom": 1.791, "share_of_its_oxygens_on_Si": 0.16, "share_of_its_oxygens_on_Hf": 0.36}, "Sc": {"effective_coordination_number": 4.82, "oxygen_bond_angstrom": 2.065, "share_of_its_oxygens_on_Si": 0.2, "share_of_its_oxygens_on_Hf": 0.3}}, "Si_O_Si_bridges": 43, "oxygens_on_one_Si": 9, "O_O_bonds": 0}, "structure_from_the_learned_potentials": {"cell_angstrom": [10.5, 10.5, 30.0], "elements": "O O Si Si O O O O O Si O O O Si Si Si O O Si O Si O O Si O Si O Si O O O O O O O Si Si O Si O Si Si Si O O O Si Si O Si O O O O Si O O Si O O O O O O Si O O O O O Si O Hf O O O O Hf Hf Hf O O O O O Hf O Hf O Hf O O O O Hf Hf O O Hf O O O Hf Hf Hf O O O O Hf O O Hf O O Hf Hf O O O O O O O O Hf O Hf O O O O Hf O O O Hf Hf O Hf O O Hf O Sc O O O O O O O O O O O Sc O O O O Mo Mo O Mo Mo Mo Mo O O O O O", "tags": "01011100010100111110101100111011011000000010000101000001101110110101001122121222111121212111222212121112122211222112112212211112111212212221121211111111111111111111111111111", "positions_angstrom": [[4.548, 9.423, 6.097], [9.863, 3.408, 9.31], [1.286, 8.733, 8.706], [0.884, 2.597, 9.564], [3.881, 4.827, 15.179], [3.429, 0.739, 10.263], [8.358, 1.677, 8.268], [8.595, 7.397, 7.561], [8.01, 4.345, 7.373], [4.948, 6.346, 10.011], [7.079, 8.586, 5.608], [0.988, 1.577, 10.799], [4.397, 6.359, 8.484], [4.321, 5.8, 6.988], [7.137, 8.32, 10.812], [5.045, 2.189, 13.545], [8.503, 8.26, 9.92], [1.834, 3.881, 9.714], [9.23, 4.441, 10.632], [0.946, 1.65, 8.25], [9.334, 7.199, 9.006], [2.76, 8.645, 8.019], [5.919, 1.387, 9.496], [6.632, 4.343, 11.81], [8.089, 6.135, 5.382], [7.242, 4.876, 6.028], [6.819, 9.865, 11.133], [4.369, 1.863, 9.576], [2.7, 4.157, 12.281], [6.336, 0.711, 5.126], [5.754, 7.747, 10.14], [3.531, 5.895, 10.713], [6.229, 2.314, 7.165], [4.14, 5.32, 19.104], [5.096, 6.647, 13.201], [0.662, 1.818, 6.639], [0.393, 9.435, 6.032], [3.767, 2.085, 8.099], [6.037, 2.273, 5.567], [2.039, 2.406, 6.063], [8.977, 3.139, 7.836], [6.831, 1.205, 8.166], [2.016, 0.294, 10.891], [0.237, 0.528, 5.733], [6.647, 10.227, 7.544], [4.456, 2.57, 5.426], [3.451, 2.866, 6.682], [6.476, 0.03, 12.558], [1.895, 8.942, 5.59], [3.05, 4.303, 10.764], [9.952, 2.892, 6.554], [6.951, 3.549, 5.056], [3.434, 4.455, 6.964], [9.718, 8.455, 5.438], [8.378, 7.651, 5.974], [5.58, 3.435, 12.607], [4.247, 3.298, 10.288], [3.227, 8.516, 6.445], [7.681, 1.06, 12.894], [10.206, 4.42, 11.856], [2.169, 10.319, 12.425], [3.613, 6.975, 6.117], [7.851, 3.655, 10.961], [6.003, 5.282, 10.638], [6.135, 9.835, 6.047], [9.054, 5.759, 9.718], [0.512, 7.299, 8.883], [7.351, 5.217, 13.002], [0.296, 9.447, 7.645], [5.799, 5.492, 6.422], [6.7, 6.686, 13.324], [1.394, 9.536, 10.087], [1.468, 0.204, 23.414], [5.303, 8.958, 22.935], [9.174, 6.966, 20.717], [0.1, 0.208, 24.887], [9.23, 3.881, 20.92], [9.305, 1.954, 24.515], [1.467, 7.204, 23.413], [9.305, 8.952, 24.517], [1.302, 3.796, 21.228], [0.8, 5.386, 19.047], [9.087, 3.98, 17.993], [2.644, 4.416, 17.306], [5.348, 7.207, 24.893], [4.436, 5.418, 17.07], [8.16, 0.204, 24.943], [2.409, 3.973, 19.305], [2.58, 1.954, 23.131], [5.326, 5.69, 20.758], [9.13, 3.199, 13.976], [4.02, 2.168, 16.774], [0.1, 7.207, 24.888], [8.159, 3.704, 24.942], [4.052, 8.952, 24.518], [6.716, 7.204, 23.419], [6.462, 0.142, 21.359], [0.052, 5.46, 22.93], [0.02, 2.1, 20.738], [7.828, 1.954, 23.131], [6.151, 2.017, 14.779], [4.098, 0.12, 20.359], [5.939, 2.323, 16.925], [1.467, 3.704, 23.414], [5.116, 9.02, 20.831], [8.159, 7.203, 24.944], [5.348, 0.206, 24.892], [7.829, 5.455, 23.13], [3.956, 9.334, 14.724], [5.226, 1.74, 20.722], [7.83, 8.953, 23.131], [5.348, 3.706, 24.894], [4.052, 5.453, 24.52], [1.392, 4.769, 14.332], [6.382, 3.664, 21.218], [4.053, 1.953, 24.52], [9.995, 2.069, 17.554], [4.146, 7.284, 20.92], [0.053, 8.958, 22.931], [5.302, 5.459, 22.936], [1.134, 7.209, 21.363], [0.1, 3.705, 24.886], [2.907, 3.705, 24.942], [4.779, 7.318, 16.36], [9.03, 1.791, 19.46], [7.773, 3.623, 19.561], [6.306, 2.187, 18.949], [6.717, 0.203, 23.42], [1.042, 2.429, 18.978], [8.652, 9.14, 19.846], [6.186, 8.412, 19.102], [2.908, 0.204, 24.942], [2.632, 3.136, 15.671], [0.052, 1.959, 22.929], [2.581, 8.954, 23.127], [0.673, 0.214, 21.203], [9.304, 5.454, 24.516], [6.716, 3.704, 23.419], [5.301, 1.959, 22.936], [0.019, 5.509, 20.878], [6.995, 5.584, 19.505], [2.907, 7.204, 24.941], [10.458, 8.812, 20.845], [2.58, 5.454, 23.129], [3.34, 5.613, 13.454], [8.08, 1.922, 16.412], [7.444, 7.576, 12.195], [0.998, 8.738, 19.168], [3.742, 3.007, 20.354], [9.547, 0.568, 14.678], [8.527, 7.051, 18.014], [6.65, 7.3, 21.292], [1.158, 9.446, 14.958], [6.305, 9.602, 16.463], [6.299, 9.46, 13.753], [7.011, 7.256, 14.841], [10.012, 5.749, 17.396], [6.002, 4.248, 17.014], [10.125, 6.643, 13.295], [2.333, 7.474, 13.403], [10.38, 0.036, 17.348], [1.004, 9.093, 17.411], [10.203, 5.062, 13.863], [0.791, 2.59, 16.165], [8.355, 1.734, 14.528], [5.692, 8.53, 15.331], [2.406, 9.151, 13.859], [7.741, 7.606, 19.506], [5.121, 0.906, 12.528], [0.554, 7.461, 16.778], [2.628, 9.484, 17.149], [9.494, 5.276, 15.481], [3.556, 2.276, 14.087]]}, "structure_after_r2SCAN": {"cell_angstrom": [10.5, 10.5, 30.0], "elements": "O O Si Si O O O O O Si O O O Si Si Si O O Si O Si O O Si O Si O Si O O O O O O O Si Si O Si O Si Si Si O O O Si Si O Si O O O O Si O O Si O O O O O O Si O O O O O Si O Hf O O O O Hf Hf Hf O O O O O Hf O Hf O Hf O O O O Hf Hf O O Hf O O O Hf Hf Hf O O O O Hf O O Hf O O Hf Hf O O O O O O O O Hf O Hf O O O O Hf O O O Hf Hf O Hf O O Hf O Sc O O O O O O O O O O O Sc O O O O Mo Mo O Mo Mo Mo Mo O O O O O", "tags": "01011100010100111110101100111011011000000010000101000001101110110101001122121222111121212111222212121112122211222112112212211112111212212221121211111111111111111111111111111", "positions_angstrom": [[4.548, 9.423, 6.097], [9.873, 3.425, 9.288], [1.286, 8.733, 8.706], [0.888, 2.613, 9.563], [3.934, 4.978, 15.177], [3.43, 0.77, 10.258], [8.358, 1.677, 8.268], [8.595, 7.397, 7.561], [8.01, 4.345, 7.373], [4.97, 6.387, 10.009], [7.079, 8.586, 5.608], [0.978, 1.587, 10.793], [4.397, 6.359, 8.484], [4.321, 5.8, 6.988], [7.146, 8.395, 10.795], [5.111, 2.3, 13.554], [8.506, 8.307, 9.887], [1.859, 3.88, 9.695], [9.261, 4.478, 10.632], [0.946, 1.65, 8.25], [9.332, 7.218, 9.012], [2.76, 8.645, 8.019], [5.92, 1.402, 9.486], [6.672, 4.423, 11.798], [8.089, 6.135, 5.382], [7.242, 4.876, 6.028], [6.856, 9.946, 11.111], [4.375, 1.889, 9.58], [2.73, 4.17, 12.27], [6.336, 0.711, 5.126], [5.756, 7.806, 10.126], [3.557, 5.919, 10.708], [6.229, 2.314, 7.165], [4.225, 5.616, 19.086], [5.133, 6.714, 13.128], [0.662, 1.818, 6.639], [0.393, 9.435, 6.032], [3.767, 2.085, 8.099], [6.037, 2.273, 5.567], [2.039, 2.406, 6.063], [8.977, 3.139, 7.836], [6.831, 1.205, 8.166], [2.018, 0.316, 10.885], [0.237, 0.528, 5.733], [6.647, 10.227, 7.544], [4.456, 2.57, 5.426], [3.451, 2.866, 6.682], [6.558, 0.153, 12.536], [1.895, 8.942, 5.59], [3.068, 4.324, 10.758], [9.952, 2.892, 6.554], [6.951, 3.549, 5.056], [3.434, 4.455, 6.964], [9.718, 8.455, 5.438], [8.378, 7.651, 5.974], [5.596, 3.556, 12.598], [4.276, 3.339, 10.258], [3.227, 8.516, 6.445], [7.774, 1.163, 12.871], [10.292, 4.46, 11.797], [2.215, 10.347, 12.406], [3.613, 6.975, 6.117], [7.879, 3.699, 10.96], [6.051, 5.333, 10.593], [6.135, 9.835, 6.047], [9.042, 5.777, 9.696], [0.512, 7.299, 8.883], [7.399, 5.307, 12.971], [0.296, 9.447, 7.645], [5.799, 5.492, 6.422], [6.725, 6.766, 13.294], [1.405, 9.556, 10.073], [1.524, 0.53, 23.425], [5.358, 9.285, 22.946], [9.232, 7.269, 20.719], [0.155, 0.534, 24.898], [9.307, 4.202, 20.906], [9.361, 2.28, 24.526], [1.523, 7.53, 23.424], [9.361, 9.279, 24.528], [1.375, 4.125, 21.236], [0.852, 5.675, 19.038], [9.14, 4.236, 17.965], [2.757, 4.57, 17.327], [5.404, 7.533, 24.904], [4.515, 5.612, 17.078], [8.215, 0.53, 24.954], [2.474, 4.27, 19.339], [2.636, 2.28, 23.142], [5.408, 6.013, 20.763], [9.19, 3.359, 13.954], [4.148, 2.304, 16.792], [0.156, 7.533, 24.899], [8.215, 4.031, 24.953], [4.108, 9.279, 24.529], [6.772, 7.531, 23.43], [6.534, 0.465, 21.362], [0.108, 5.786, 22.941], [0.092, 2.417, 20.759], [7.884, 2.281, 23.142], [6.241, 2.144, 14.764], [4.167, 0.433, 20.371], [6.055, 2.527, 16.944], [1.523, 4.031, 23.425], [5.193, 9.333, 20.841], [8.215, 7.53, 24.955], [5.404, 0.532, 24.903], [7.884, 5.782, 23.141], [4.039, 9.442, 14.72], [5.291, 2.042, 20.746], [7.886, 9.28, 23.142], [5.404, 4.032, 24.904], [4.108, 5.78, 24.53], [1.467, 4.901, 14.3], [6.462, 3.972, 21.22], [4.108, 2.279, 24.531], [10.079, 2.33, 17.594], [4.228, 7.595, 20.909], [0.109, 9.285, 22.942], [5.358, 5.785, 22.947], [1.196, 7.532, 21.364], [0.155, 4.032, 24.897], [2.963, 4.031, 24.953], [4.883, 7.507, 16.364], [9.112, 2.075, 19.478], [7.84, 3.923, 19.583], [6.384, 2.471, 18.957], [6.773, 0.53, 23.431], [1.113, 2.726, 18.993], [8.731, 9.453, 19.842], [6.266, 8.714, 19.097], [2.963, 0.53, 24.953], [2.742, 3.265, 15.729], [0.108, 2.285, 22.94], [2.637, 9.281, 23.138], [0.734, 0.53, 21.206], [9.36, 5.78, 24.527], [6.772, 4.031, 23.43], [5.357, 2.286, 22.946], [0.096, 5.842, 20.891], [7.076, 5.88, 19.5], [2.962, 7.53, 24.952], [10.514, 9.132, 20.86], [2.636, 5.781, 23.14], [3.381, 5.662, 13.433], [8.174, 2.102, 16.385], [7.473, 7.652, 12.164], [1.062, 9.044, 19.176], [3.82, 3.335, 20.388], [9.642, 0.73, 14.65], [8.593, 7.346, 17.997], [6.725, 7.613, 21.289], [1.225, 9.547, 14.957], [6.473, 9.746, 16.419], [6.365, 9.574, 13.716], [7.055, 7.35, 14.793], [10.054, 6.016, 17.416], [6.076, 4.451, 16.968], [10.176, 6.696, 13.166], [2.4, 7.555, 13.411], [10.481, 0.303, 17.31], [1.08, 9.345, 17.418], [10.272, 5.164, 13.864], [0.868, 2.813, 16.176], [8.433, 1.876, 14.517], [5.803, 8.677, 15.318], [2.48, 9.23, 13.875], [7.824, 7.915, 19.498], [5.204, 1.035, 12.509], [0.626, 7.707, 16.807], [2.709, 9.71, 17.132], [9.595, 5.492, 15.461], [3.631, 2.399, 14.11]]}, "run_times": ["melt and quench of 2 cells with the learned potential PET-MAD, 64 runs (173 atoms): 3,276 to 6,754 s each on 4 vCPUs (AMD EPYC).", "r²SCAN relaxation, 128 runs (173 atoms): 110 to 1,056 s each on 16 vCPUs (AMD EPYC, Intel Xeon).", "HSE06 single point, 4 runs (173 atoms): 512 to 878 s each on 16 vCPUs (AMD EPYC, Intel Xeon)."]}